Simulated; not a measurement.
{"formula": "YZrAu4", "space_group": "P4/mmm", "property": "optical response and colour of a metal", "method": {"name": "r²SCAN", "program": "dft", "known_error": "In our tests on 21 metals, its reflectance near 633 nm missed the measured one by 4 percentage points in the median, but by 19 to 28 in copper, TiN and AuAl₂, and in an earlier test by 38 in VN."}, "notes": ["The spectrum is that of independent particles, without local fields or spin–orbit coupling. The free electrons' damping isn't calculated, but taken as 0.1 eV. The transitions between bands are smeared by 0.1 eV, and their lifetimes, which would smooth peaks and dips, are left out.", "A reflectance is a flat surface's at normal incidence, and the colour is that of its mirror reflection in daylight. They and ε are means over polarisations. The film is free-standing and has that mean ε, and the sunlight is AM1.5G. The sphere is far smaller than the wavelength, and a value for a range is a mean over photon energy.", "r²SCAN puts the filled d bands of Au too high, so any transitions from them begin too low, in a true metal by some tenths of an eV.", "The lowest plasmon is taken as the first energy at which ε₁ rises through zero with an ε₂ under 2, or under 5 if that zero is sharp. The strongest peak of energy loss can lie far higher. Over 8 eV ε₁ often grazes zero, so the plasmon can be many eV wide, and another zero could have counted. Its energy hasn't been tested against measurement."], "structure": {"cell": {"a": 3.642, "c": 8.92}, "sites": [["Y", "1a", 0, 0, 0], ["Zr", "1d", 0.5, 0.5, 0.5], ["Au", "2g", 0, 0, 0.3395], ["Au", "2h", 0.5, 0.5, 0.1741]], "relaxed_in": "r²SCAN", "starting_structure": "a calculated one from the Open Quantum Materials Database"}, "values": {"unscreened_plasma_energy_of_free_electrons_eV": 3.67, "least_unscreened_plasma_energy_over_polarisations_eV": 2.46, "polarisation_of_plasmon_and_onset": "across c", "lowest_plasmon_eV": 11.02, "interband_onset_eV": null, "reflectance_percent": {"450 nm": 49, "550 nm": 49, "633 nm": 52, "650 nm": 51}, "permittivity_at_633_nm": {"ε1": 6.4, "ε2": 23}, "interband_ε2": {"0.5 eV": 21, "0.75 eV": 14, "1 eV": 20, "1.25 eV": 25, "1.5 eV": 20, "2 eV": 22, "3 eV": 11, "5 eV": 11}, "colour_CIELAB": {"L*": 76, "a*": 1, "b*": 1, "C*": 2}, "sunlight_absorbed_by_an_opaque_piece_percent": 49, "daylight_through_a_10_nm_film_percent": 23, "width_of_hyperbolic_range_eV": 0.0, "absorption_of_a_small_sphere_in_water_um2_per_um3": {"400 to 700 nm": 15, "700 to 1350 nm": 5.1}, "mean_interband_ε2_from_800_to_2500_nm": 19}, "ground_state": {"method": "r²SCAN", "program": "dft", "energy_above_hull_meV_per_atom": 4, "magnetic_order": "none"}, "notes_on_the_results": {"notes": ["The free electrons' plasma energy is 3.67 eV (4.2 across c and 2.5 along c). The plasmon is given for light polarised across c, where the crystal conducts best. That polarisation's ε₁ first rises through zero at 0.82 eV, but with an ε₂ of 17 that is too damped to count as a plasmon. The lowest zero that is sharp, or has little loss, is the plasmon at 11.02 eV.", "Up to 8 eV, the mean ε₂ of the transitions between bands has local peaks of 25 at 1.2 eV and 12 at 4.8 eV. For light polarised across c, the ε₂ of the transitions between bands is already over 1 at 0.3 eV, the lowest energy that is looked at, so no onset is given. A clear window, in which it stays under 1 just above the plasmon, is looked for only where the plasmon lies under 5 eV.", "At 633 nm, depending on the polarisation, it reflects 49% across c and 57% along c, a contrast of 8 points.", "The absorption of a small sphere of it in water has no strong, clear peak between 0.5 and 5 eV, but rises to 45 μm² per μm³ by 5 eV. The sphere's plasmon needs ε₁ near −3.5 and a small ε₂.", "From 2.44 eV to 3.45 eV, ε₁ is negative for one polarisation and positive for another, and that is the widest of several such stretches. But to count as hyperbolic it has to be larger in size than ε₂ in both, and no such range is 0.05 eV wide. Within that stretch it comes nearest at 3.15 eV, where ε is 4.8 + 8.9i across c and −5.1 + 9.8i along c."]}, "run_times": {"this_property": ["r²SCAN single point with independent-particle optics (6 atoms, 486 k-points, 96 bands, k·p interpolation between the k-points): 56 s on 4 vCPUs (AMD EPYC)."]}}